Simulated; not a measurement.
{"formula": "La9YSn2", "space_group": "P4/mmm", "property": "Mössbauer parameters", "of": {"nucleus": "119Sn"}, "method": {"name": "r²SCAN", "program": "dft", "known_error": "These runs use the DFT code's usual PAW data, as the ground state did."}, "notes": ["The parameters are for atoms at rest. Velocities are for the γ ray of 23.87 keV. The splitting has the sign of eQVzz, for the excited level's tabulated quadrupole moment Q of −132 mb (Stone, IAEA, INDC(NDS)-0833, 2021).", "The hyperfine field rests on the calculated magnetic order, leaves out its orbital and dipolar parts, and isn't given as a value. At Sb in Pd₂MnSb it was 15% too large (Phys. Rev. C 13, OSTI 7362589).", "The isomer shift is against CaSnO₃ or SnO₂, from the density at the nucleus by a straight line that is fitted to the measured shifts of 27 sites. How well it ranks similar crystals hasn't been tested.", "Spin–orbit coupling is left out, which can move the gradients at and beside Sn. In our tests it moved some heavy elements' by next to nothing, and Bi's in Bi₂Se₃ by over half.", "The gradients are those of the magnetic state, whose order, uneven filling of the orbitals or slight distortion can give a site a gradient or an asymmetry that the structure's symmetry forbids."], "caution": "The crystal's structure or ground state is in some doubt; see the notes after the results.", "structure": {"cell": {"a": 5.108, "c": 15.56}, "sites": [["La", "1a", 0, 0, 0], ["La", "2e", 0, 0.5, 0.5], ["La", "2g", 0, 0, 0.3404], ["La", "4i", 0, 0.5, 0.1767], ["Y", "1c", 0.5, 0.5, 0], ["Sn", "2h", 0.5, 0.5, 0.3394]], "relaxed_in": "r²SCAN", "starting_structure": "a calculated one from the Alexandria database"}, "values": {"sites": {"Sn": {"isomer_shift_mm_per_s": 1.79, "quadrupole_splitting_mm_per_s": -0.17, "Vzz_1e21_V_per_m2": 2.09, "asymmetry": 0, "Vzz_axis": "along c", "contact_hyperfine_field_T": null}}}, "ground_state": {"method": "r²SCAN", "program": "dft", "energy_above_hull_meV_per_atom": null, "magnetic_order": "antiferromagnetic"}, "notes_on_the_results": {"notes": ["At Sn the calculation gives a contact hyperfine field of zero.", "The remaining notes are on the crystal's structure and ground state.", "DFT often gives a metal weak moments that the real one lacks, so this one's may not be real.", "We don't give the energy above the hull, which is in doubt."]}, "run_times": {"this_property": ["r²SCAN single point with electric field gradients (24 atoms, 243 k-points, spin-polarised): 8.5 min on 16 vCPUs (Intel Xeon).", "r²SCAN single point with electric field gradients on a coarser k-mesh as a check (24 atoms, 147 k-points, spin-polarised): 4.0 min on 16 vCPUs (Intel Xeon).", "Together these used 3.3 vCPU-hours."]}}